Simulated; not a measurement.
{"formula": "C7H14CuN4S2", "space_group": "P2_1", "property": "band gap and magnetic moments under pressure", "method": {"name": "r²SCAN+rVV10, from cells of slightly less and more volume with the shape and atoms relaxed, at 0 K", "program": "dft", "known_error": "In our tests of r²SCAN on nine mostly stiff crystals without moments, the gap's dE/d ln V was on average 1.0 eV from the measured one and its dE/dP 7 meV per GPa, though a soft crystal's error per GPa can be many times that, and those tests say nothing of a magnet's slopes."}, "notes": ["Its molecules, chains or layers are only weakly bound to one another, so the modulus, and any slope per GPa, is rough.", "The remaining notes are on the crystal's structure and ground state.", "Without a U, the gap in r²SCAN+rVV10 of a compound with moments on an open d shell can be several times too narrow.", "r²SCAN+rVV10 can choose the wrong magnetic order, or give one to a crystal that really has none."], "caution": "Some of these results are doubtful; see the notes after them.", "values": {"gap_slope_with_pressure_meV_per_GPa": 12.7, "gap_slope_with_log_volume_eV": -0.17, "least_direct_gap_slope_with_log_volume_eV": -0.19, "log_moment_slope_with_log_volume": null, "hydrostatic_bulk_modulus_GPa": 13.7}, "structure": {"cell": {"a": 8.028, "b": 6.809, "c": 10.655, "beta": 109.98}, "sites": [["Cu", "2a", 0.1641, -0.0094, 0.4123], ["C", "2a", 0.0764, 0.9567, 0.1134], ["C", "2a", 0.0839, 0.702, 0.805], ["C", "2a", 0.1227, 0.5327, 0.4628], ["C", "2a", 0.1542, 0.3601, 0.8063], ["C", "2a", 0.239, 0.0758, 0.1207], ["C", "2a", 0.3971, 0.0424, 0.2461], ["C", "2a", 0.3991, 0.0081, 0.7126], ["N", "2a", 0.0076, 0.5021, 0.7853], ["N", "2a", 0.0371, 0.4807, 0.5262], ["N", "2a", 0.3231, -0.0187, 0.598], ["N", "2a", 0.3602, 0.1153, 0.364], ["H", "2a", 0.0193, 0.3115, 0.2067], ["H", "2a", 0.0262, 0.4773, 0.9852], ["H", "2a", 0.1008, 0.2116, 0.7882], ["H", "2a", 0.1106, 0.8006, 0.1241], ["H", "2a", 0.1462, 0.7297, 0.7305], ["H", "2a", 0.1841, 0.7145, 0.9049], ["H", "2a", 0.2098, 0.2331, 0.1096], ["H", "2a", 0.2244, 0.3911, 0.7377], ["H", "2a", 0.2461, 0.3713, 0.909], ["H", "2a", 0.2767, 0.0346, 0.0348], ["H", "2a", 0.3368, 0.2635, 0.3545], ["H", "2a", 0.4291, 0.8861, 0.26], ["H", "2a", 0.4705, 0.0997, 0.4473], ["H", "2a", 0.5126, 0.119, 0.2373], ["S", "2a", 0.2421, 0.6029, 0.3744], ["S", "2a", 0.4925, 0.5388, 0.1301]], "relaxed_in": "r²SCAN+rVV10", "starting_structure": "a measured one from the Crystallography Open Database"}, "ground_state": {"method": "r²SCAN+rVV10", "program": "dft", "energy_above_hull_meV_per_atom": 183, "band_gap_eV": 1.48, "magnetic_order": "ferromagnetic", "kind_of_order_is_decided_in_this_method": false}, "notes_on_the_results": {"notes": ["With 2% less and more volume (steps of 0.02 in ln V), and the shape and atoms relaxed, in the same magnetic order, the pressure changes by +0.30 and −0.25 GPa, which is a bulk modulus of 13.7 GPa. Each 1% of volume changes a by 0.28%, b by 0.41% and c by 0.33%, and the angles too.", "The r²SCAN+rVV10 gap changes by +3 meV when squeezed and by −4 meV when stretched, so dE/d ln V is −0.17 eV and dE/dP is 12.7 meV per GPa.", "The least direct gap changes by +4 meV when squeezed and by −4 meV when stretched, so its dE/d ln V is −0.19 eV and its dE/dP is 13.8 meV per GPa.", "The moments are too weak for a slope, at 0.042 μB per atom. From the squeezed cell to the stretched one, the integral of the spin density's size is 0.042, 0.042 and 0.042 μB per atom.", "A slope of under 1 eV in the volume is within the method's error, so even its sign is unsure.", "The remaining notes are on the crystal's structure and ground state.", "Its volume ends 6% smaller than in the measured structure from which it began. The calculation leaves out thermal and zero-point expansion.", "The magnetic order is undecided, since the lowest states are too close to rank with confidence.", "The gap depends on the order: in r²SCAN+rVV10 and on the same k-points, another state, with opposed spins and no net moment, has a gap that is 0.05 eV wider."]}, "run_times": {"this_property": ["r²SCAN+rVV10 relaxation in a fixed cell, 7 runs (56 atoms, 72 k-points, spin-polarised): from 47 s (1 step) to 3.8 min (8 steps) on 16 vCPUs (AMD EPYC), summing to 16 min.", "r²SCAN+rVV10 single point with band energies, 3 runs (56 atoms, 72 k-points, bands at 44 k-points, spin-polarised): 68 s to 2.0 min each on 16 vCPUs (AMD EPYC), summing to 4.3 min.", "Together these used 5.4 vCPU-hours."]}}